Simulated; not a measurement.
{"formula": "Rb3BiCl6", "space_group": "P2_1/c", "property": "electric field gradients and quadrupole couplings", "method": {"name": "r²SCAN+rVV10", "program": "dft", "known_error": "In our tests on 74 crystals, 83 quadrupole couplings of various elements lay typically 10% from the measured ones, and within 25% four times in five, though small ones can be far off."}, "notes": ["The gradients are for atoms at rest. Vzz is the tensor's principal value of largest size. A coupling is the size of eQVzz/h, for the isotope's tabulated quadrupole moment Q (Stone, IAEA, INDC(NDS)-0833, 2021, and for Bi arXiv:2503.19488). A site's number counts its element's sites in the structure's order. The gradients are calculated with harder PAW data than usual, which can change the gradients at elements other than Bi by about a tenth.", "Spin–orbit coupling is left out, which can move the gradients at and beside Bi. In our tests it moved some heavy elements' by next to nothing, and Bi's in Bi₂Se₃ by over half.", "The remaining notes are on the crystal's structure and ground state.", "Without spin–orbit coupling, the gap in r²SCAN+rVV10 of a compound of Pb, Bi or Po can be far wider than the real one, as it is in PbTe and Bi₂Te₃.", "With spin–orbit coupling a gap in r²SCAN+rVV10 is usually too narrow, so it needn't be nearer the real one than the gap without."], "caution": "Some of these results are doubtful; see the notes after them.", "structure": {"cell": {"a": 7.533, "b": 8.278, "c": 12.914, "beta": 122.96}, "sites": [["Rb", "2a", 0, 0, 0], ["Rb", "4e", 0.2103, 0.0832, 0.7446], ["Bi", "2d", 0.5, 0, 0.5], ["Cl", "4e", 0.1526, 0.1703, 0.4479], ["Cl", "4e", 0.2668, 0.7225, 0.4254], ["Cl", "4e", 0.403, 0.058, 0.2684]], "relaxed_in": "r²SCAN+rVV10", "starting_structure": "a calculated one from the Open Quantum Materials Database"}, "values": {"sites": {"Rb1": {"Vzz_1e21_V_per_m2": 2.12, "asymmetry": 0.7, "isotope": "87Rb", "quadrupole_coupling_size_MHz": 6.84, "highest_NQR_line_MHz": 3.69}, "Rb2": {"Vzz_1e21_V_per_m2": 2.33, "asymmetry": 0.88, "isotope": "87Rb", "quadrupole_coupling_size_MHz": 7.52, "highest_NQR_line_MHz": 4.22}, "Bi": {"Vzz_1e21_V_per_m2": -3.07, "asymmetry": 0.86, "Vzz_axis": "at 16° to its shortest bond (to Cl)", "isotope": "209Bi", "quadrupole_coupling_size_MHz": 31.3, "highest_NQR_line_MHz": 4.89}, "Cl1": {"Vzz_1e21_V_per_m2": 8.49, "asymmetry": 0.12, "isotope": "35Cl", "quadrupole_coupling_size_MHz": 16.8, "highest_NQR_line_MHz": 8.4}, "Cl2": {"Vzz_1e21_V_per_m2": 9.23, "asymmetry": 0.17, "isotope": "35Cl", "quadrupole_coupling_size_MHz": 18.2, "highest_NQR_line_MHz": 9.16}, "Cl3": {"Vzz_1e21_V_per_m2": 8.69, "asymmetry": 0.14, "isotope": "35Cl", "quadrupole_coupling_size_MHz": 17.2, "highest_NQR_line_MHz": 8.61}}}, "ground_state": {"method": "r²SCAN+rVV10", "program": "dft", "energy_above_hull_meV_per_atom": 20, "magnetic_order": "none"}, "notes_on_the_results": {"notes": ["By Löwdin's projections, Bi's p orbital along the axis of Vzz holds 0.61 electrons, and the two across it 0.60 each on average. These counts move charge from anions to cations, so they compare only between sites with like neighbours, and to about 0.03 electron. In our tests an imbalance of under 0.2 electron followed the gradient poorly.", "Where the asymmetry is near 1, Vzz's sign and axis say little.", "The remaining notes are on the crystal's structure and ground state.", "The crystal lies 20 meV per atom above another structure of this formula, one built by analogy with a form of Rb₃TlCl₆, in space group P2_1/c too but with its atoms arranged differently."]}, "run_times": {"this_property": ["r²SCAN+rVV10 single point with electric field gradients (20 atoms, 60 k-points, 800 eV cutoff): 50 s on 16 vCPUs (Intel Xeon).", "r²SCAN+rVV10 single point (20 atoms, 60 k-points): 26 s on 16 vCPUs (Intel Xeon).", "Together these used 20 vCPU-minutes."]}}